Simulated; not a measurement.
{"material": "amorphous P₁₂Ge₁₁As₉Se₆₈", "nominal_atomic_percent": {"As": 9.0, "Ge": 11.0, "P": 12.0, "Se": 68.0}, "how_its_cells_were_made": "A learned potential (a NEP) cooled 6 melts of about 100 atoms (starting temperature 1200 K) at 0.7 K/ps, under 0.3 GPa, and another, PET-MAD, annealed them. VASP, in r²SCAN+rVV10 without spin, then relaxed each glass's atoms and volume at 0 K. The melts were cooled under a load, which was chosen to bring six trial glasses near their measured densities. So fast a quench leaves more disorder than a real glass has, and the composition may really crystallise or unmix.", "cell": "Number 1 of 6. One cell's values scatter about the glass's.", "atoms_in_the_cell": {"As": 9, "Ge": 11, "P": 11, "Se": 66}, "structure": {"method": "A learned potential's quench, last relaxed in r²SCAN+rVV10 by our DFT code.", "cubic_cell_side_angstrom": 14.177, "positions_angstrom": {"As": [[6.56, 1.81, 14.13], [6.89, 2.91, 8.85], [0.05, 2.57, 7.89], [5.44, 1.89, 6.08], [8.96, 10.39, 11.51], [9.94, 3.6, 8.58], [6.97, 12.88, 11.88], [3.17, 0.73, 0.96], [1.74, 3.49, 2.63]], "Ge": [[13.32, 5.9, 2.67], [1.48, 11.9, 1.16], [11.84, 6.16, 8.6], [9.98, 1.38, 13.35], [0.46, 13.8, 12.24], [8.98, 9.14, 2.45], [1.74, 7.02, 4.76], [6.3, 9.5, 9.68], [11.0, 4.54, 0.58], [1.21, 11.51, 10.34], [9.48, 0.58, 10.39]], "P": [[5.03, 11.05, 6.96], [11.77, 12.46, 3.5], [2.79, 9.98, 12.92], [14.13, 0.51, 6.69], [11.93, 9.54, 9.4], [8.26, 5.34, 2.87], [7.79, 6.07, 0.71], [5.39, 12.59, 5.35], [14.08, 10.04, 3.96], [4.81, 4.98, 2.09], [7.92, 12.15, 3.02]], "Se": [[0.92, 9.87, 0.04], [8.66, 11.23, 1.1], [8.04, 8.31, 10.77], [10.32, 11.11, 9.63], [5.76, 5.31, 0.03], [11.36, 4.58, 6.87], [13.27, 13.36, 8.32], [10.8, 1.32, 8.56], [9.19, 5.28, 13.34], [11.95, 2.52, 14.01], [0.16, 5.19, 10.95], [9.71, 13.15, 4.17], [13.47, 3.66, 3.29], [5.42, 0.5, 12.4], [6.94, 14.14, 6.12], [4.65, 2.2, 8.33], [7.57, 8.25, 0.67], [14.16, 1.81, 11.36], [1.64, 3.4, 6.28], [7.29, 3.46, 6.53], [12.56, 11.24, 5.26], [12.03, 8.38, 11.41], [10.69, 13.66, 12.13], [2.44, 5.15, 11.29], [12.86, 0.26, 3.38], [6.6, 3.83, 3.07], [11.87, 7.05, 4.16], [8.32, 6.97, 4.21], [5.92, 6.42, 8.11], [12.26, 1.07, 5.5], [12.09, 11.6, 1.58], [2.21, 1.13, 3.18], [10.99, 4.85, 10.38], [1.58, 1.82, 9.6], [1.7, 3.39, 0.33], [4.83, 7.14, 2.84], [0.75, 11.68, 8.02], [5.37, 1.2, 1.96], [12.59, 6.23, 0.42], [13.95, 6.98, 9.39], [4.09, 6.66, 5.01], [0.74, 5.62, 6.39], [3.99, 8.12, 13.32], [2.05, 9.35, 10.83], [4.54, 7.92, 9.25], [6.75, 5.08, 9.89], [10.73, 9.7, 12.91], [0.34, 13.97, 0.43], [1.52, 11.57, 3.52], [3.46, 13.44, 6.27], [7.12, 10.42, 7.65], [8.76, 2.49, 11.62], [2.58, 13.12, 11.43], [0.89, 9.03, 5.8], [8.49, 0.7, 0.87], [7.65, 13.49, 9.64], [10.72, 8.13, 8.0], [1.28, 6.93, 2.44], [2.63, 6.1, 13.47], [13.38, 11.94, 11.51], [10.08, 4.01, 2.73], [5.3, 11.27, 11.03], [3.75, 12.51, 1.1], [7.56, 10.17, 4.08], [11.38, 8.92, 2.75], [4.29, 12.67, 8.45]]}}, "density": {"method": "The volume that VASP's r²SCAN+rVV10 gave after the learned potential's quench.", "known_error": "It was about 4% under the measured density in 32 chalcogenide glasses and films.", "g_per_cm3": 4.09}, "thermal_conductivity": {"method": "Calculated by the harmonic theory of Allen and Feldman, in r²SCAN+rVV10 without spin, by our plane-wave PAW DFT code. That relaxed the cell's atoms again at its volume, to 0.003 eV/Å, and found its force constants by perturbation theory, at 300 eV and Γ. They were interpolated to 4×4×4 wavevectors, with the long-ranged forces of the Born charges. A mode's diffusivity sums its couplings to the others by the heat flux, and we gave that sum's delta function a Gaussian's standard deviation of 0.42 meV, which is four spacings of the lower half of the modes. The modes have Bose–Einstein statistics, and the structure is frozen at every temperature. Anharmonicity, the long free paths of sound waves, any electrons' heat and a film's interfaces are left out.", "known_error": "It usually reads low, and it failed its check on changes. For about 35 chalcogenide glasses and films at room temperature, it gave a median of about 0.75 of the measured value, and 0.6 to 1.15 for eight in ten. Most bulk selenides read about 0.7, as did Ge₂Sb₂Te₅, the best-measured film, while one laboratory's films and two Te-rich glasses mostly read high. It followed the changes among bulk Ge–Ga–Se glasses, but among like tellurides it did worse than assuming none. Other temperatures are unchecked, and many such glasses soften or crystallise below 600 K.", "at_300_k_w_per_m_k": 0.141, "along_x_y_and_z_at_300_k_w_per_m_k": [0.139, 0.181, 0.102], "by_temperature_w_per_m_k": {"100 K": 0.128, "150 K": 0.135, "200 K": 0.138, "250 K": 0.14, "300 K": 0.141, "400 K": 0.142, "500 K": 0.142, "600 K": 0.142}}, "dielectric_response": {"method": "Perturbation theory in r²SCAN+rVV10 by our DFT code, on one shifted k-point, with the ions' part from the harmonic modes at Γ. One soft mode can dominate that part in a cell.", "known_error": "These weren't checked against measurements, and defect levels in a quenched cell's gap can inflate them. In 99 chalcogenide cells the electronic constant was a median 6% above that of a method in VASP, and the static one 9%.", "electronic_dielectric_constant": 7.4, "static_dielectric_constant": 12.9, "mean_born_charges_e": {"As": 1.8, "Ge": 2.47, "P": 1.22, "Se": -0.86}}, "run_times": ["r²SCAN+rVV10 relaxation, perturbation theory with a field and Allen–Feldman sums in our DFT code (97 atoms): 912 s on 16 vCPUs (AMD EPYC)."]}